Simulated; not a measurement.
{"formula": "Lu3(SeO3)4F", "space_group": "P6_3", "property": "lattice thermal conductivity", "of": {"temperature_K": 600}, "method": {"name": "the phonons' Boltzmann equation with three-phonon, four-phonon and isotope scattering, and wave-like tunnelling between branches, on forces from r²SCAN", "program": "The DFT code, phono3py 4.13 and FourPhonon 1.3, with our own scripts for the force constants", "known_error": "In our test of r²SCAN near 300 K on 7 crystals with such strongly damped phonons, it was typically a factor of 1.4 from the measured value, and mostly too low."}, "notes": ["The conductivity is a mean over directions, for the perfect lattice as it is at 0 K, whether or not that survives to this temperature.", "The force constants were fitted to the forces in 48 randomly displaced supercells, with Born charges found by perturbation theory with r²SCAN.", "The strongest bonds set the cubic forces' share, which says little of a loosely held atom.", "The carriers' medians are weighted by the heat that each mode carries, and that of the free path needn't be the product of the other two. These medians follow whichever modes still carry the heat, so more scattering can raise them.", "Branches are counted from the lowest at each wavevector.", "The phonons' mesh has 125 wavevectors, and a listed mode's share of the heat is that of all its equivalent wavevectors together. The modes nearest Γ also stand for the longer waves that the mesh misses, so their shares, and those of the lowest frequencies, depend on the mesh. The four-phonon rates are sampled at random, so the lifetime and share of a mode that is scattered mostly that way can be far off.", "Tunnelling between branches is in the conductivity, and is left out of the shares of the heat and of the medians.", "An element's sites are numbered in the order in which the structure lists them.", "Wavevectors q are in the reciprocal axes of the conventional cell.", "The remaining notes are on the crystal's structure and ground state.", "The gap in r²SCAN is typically 20 to 30% too narrow, by our tests."], "caution": "Some of these results are doubtful; see the notes after them.", "values": {"conductivity_W_per_m_K": 0.81, "conductivity_by_axis_W_per_m_K": {"a": 0.69, "b": 0.69, "c": 1.1}, "isotopically_pure_conductivity_W_per_m_K": 0.81, "conductivity_in_100_nm_grains_W_per_m_K": 0.78, "conductivity_by_axis_within_one_100_nm_grain_W_per_m_K": {"a": 0.66, "b": 0.66, "c": 1.0}, "frequency_below_which_heat_is_carried_in_100_nm_grains_cm-1": {"50%": 41, "90%": 152}, "percent_of_heat_by_the_lowest_three_branches_in_100_nm_grains": 58, "lattice_thermal_diffusivity_mm2_per_s": 0.32, "isochoric_heat_capacity_MJ_per_m3_K": 2.55, "heat_carriers": {"median_free_path_nm": 10, "median_speed_km_per_s": 1.8, "median_lifetime_ps": 3.5, "percent_of_heat_capacity_that_carries_half_the_heat": 0.43}, "frequency_below_which_heat_is_carried_cm-1": {"50%": 38, "90%": 138}, "percent_of_heat_by_frequency_cm-1": {"0 to 50": 77, "50 to 100": 9, "100 to 150": 5, "150 to 200": 2, "200 to 250": 1, "250 to 300": 0, "300 to 350": 0, "350 to 400": 0, "over 400": 5}, "percent_of_heat_by_branch": {"1": 23, "2": 25, "3": 11, "4": 18, "5": 2, "6": 1, "7 to 120": 19}, "modes_that_carry_the_most_heat": [{"branch": 4, "at": "q = (1/5, 0, 1/5)", "equivalent_wavevectors": 12, "frequency_cm-1": 46, "speed_km_per_s": 3.2, "lifetime_ps": 3.6, "percent_of_heat": 12.0}, {"branch": 2, "at": "q = (1/5, 0, 0)", "equivalent_wavevectors": 6, "frequency_cm-1": 17, "speed_km_per_s": 2.1, "lifetime_ps": 11, "percent_of_heat": 7.8}, {"branch": 2, "at": "q = (1/5, 0, 1/5)", "equivalent_wavevectors": 12, "frequency_cm-1": 30, "speed_km_per_s": 2.2, "lifetime_ps": 4.7, "percent_of_heat": 7.2}, {"branch": 1, "at": "q = (1/5, 0, 1/5)", "equivalent_wavevectors": 12, "frequency_cm-1": 26, "speed_km_per_s": 2.0, "lifetime_ps": 5.3, "percent_of_heat": 6.5}, {"branch": 3, "at": "q = (1/5, 0, 0)", "equivalent_wavevectors": 6, "frequency_cm-1": 28, "speed_km_per_s": 3.1, "lifetime_ps": 3.9, "percent_of_heat": 5.6}, {"branch": 1, "at": "q = (1/5, 0, 0)", "equivalent_wavevectors": 6, "frequency_cm-1": 14, "speed_km_per_s": 1.4, "lifetime_ps": 12, "percent_of_heat": 3.7}, {"branch": 4, "at": "q = (0, 0, 1/5)", "equivalent_wavevectors": 2, "frequency_cm-1": 41, "speed_km_per_s": 4.0, "lifetime_ps": 2.8, "percent_of_heat": 3.2}, {"branch": 2, "at": "q = (0, 0, 1/5)", "equivalent_wavevectors": 2, "frequency_cm-1": 23, "speed_km_per_s": 2.1, "lifetime_ps": 9.4, "percent_of_heat": 3.1}], "heat_capacity_weighted_anharmonic_linewidth_percent_of_frequency": 7.1, "cubic_forces_at_classical_thermal_displacements_percent_of_harmonic": 21, "four_phonon_percent_of_heat_carrying_phonons_scattering": 40, "tunnelling_percent_of_conductivity": 56}, "structure": {"cell": {"a": 9.918, "c": 7.051}, "sites": [["Lu", "6c", 0.0694, 0.5262, 0], ["Se", "2b", "1/3", "2/3", 0.5943], ["Se", "6c", 0.1374, 0.2999, 0.2798], ["O", "6c", 0.0812, 0.7231, 0.4442], ["O", "6c", 0.0915, 0.4466, 0.2949], ["O", "6c", 0.1236, 0.7646, 0.0712], ["O", "6c", 0.1585, 0.5428, 0.7015], ["F", "2b", "1/3", "2/3", 0.0308]], "relaxed_in": "r²SCAN", "starting_structure": "a measured one from the Crystallography Open Database"}, "ground_state": {"method": "r²SCAN", "program": "dft", "energy_above_hull_meV_per_atom": 0, "magnetic_order": "none"}, "notes_on_the_results": {"notes": ["The conductivity would be 34% higher without four-phonon scattering, and unchanged in the relaxation-time approximation.", "Our own correction for the longest sound waves, which phono3py's mesh samples poorly, gives 9% of the conductivity.", "The grains' walls are taken to scatter every phonon. The conductivity in grains includes 0.46 W/(m K) of tunnelling, which was calculated again with the walls' scattering added to the modes' widths. The values by axis within one grain include tunnelling.", "Tunnelling isn't calculated again for the mean values without four-phonon scattering and with one isotope of each element, but is held at 0.46 W/(m K).", "By the fitted force constants, the lowest optical mode at Γ is 33 cm⁻¹, moving the atoms mostly perpendicular to c, with 57% of its kinetic energy on Lu, 29% on Se (29% on Se2) and 14% on O; and the lowest mode of the waves that double the cell, at M, is 19 cm⁻¹, moving the atoms mostly perpendicular to c, with 53% of its kinetic energy on Lu, 30% on Se (25% on Se2) and 17% on O. Under 40 cm⁻¹ the fit can be off by tens of cm⁻¹, and can hide a weak instability. A mode can be low because its atoms are heavy, so these shares needn't show which atom is held most loosely.", "At 600 K its phonons are strongly damped. Heat then also shifts their frequencies, which is left out, and can change the value by a third or more.", "A separate calculation of its harmonic spectrum, by frozen waves, found no imaginary mode at its own wavevectors."]}, "run_times": {"this_property": ["Drawing of randomly displaced supercells: 3 s on 4 vCPUs (AMD EPYC).", "r²SCAN single point, 52 runs: from 9 s (160 atoms, 1 k-point) to 76 s (160 atoms, 2 k-points) on 16 vCPUs, summing to 28 min.", "r²SCAN DFPT permittivity and Born charges with their ground state (40 atoms, 36 k-points, further k-points of its own for the field's response): 1.7 min on 16 vCPUs (Intel Xeon).", "phono3py and FourPhonon, phonon Boltzmann transport with three-phonon scattering and randomly sampled four-phonon processes, after a fit of force constants to given forces (40 atoms, 125 three-phonon q-points): 6.6 min on 16 vCPUs (AMD EPYC).", "Together these used 9.8 vCPU-hours."]}}